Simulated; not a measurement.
{"formula": "ScNi2In", "space_group": "Fm-3m", "property": "electron–phonon coupling and superconductivity", "method": {"name": "Harmonic phonons and their coupling to the electrons by linear response in r²SCAN, without spin–orbit coupling, and then the isotropic Eliashberg equations, with an assumed μ* of 0.13, the conventional value (arXiv:cond-mat/9604124), which we take at the phonons' root mean square energy", "program": "dft", "known_error": "In our tests on 39 superconductors it gave 0.3 to 5.5 times the measured transition temperature, and typically 1.3 times, on 20 its λ was typically 1.5 times the value inferred from experiment, and a few metals that hardly superconduct, or don't, got transitions of up to 12 K."}, "notes": ["The mesh of phonons stands for a supercell 13 Å wide. The electrons' smearing of 0.4 eV, with which the phonons were calculated, can hide a weak charge-density wave. For the sums over the Fermi surface, the phonons and their coupling were interpolated onto a much denser mesh.", "A transition temperature of zero means that none was found down to 0.1 K."], "caution": "Some of these results are doubtful; see the notes after them.", "structure": {"cell": {"a": 6.221}, "sites": [["Sc", "4a", 0, 0, 0], ["Ni", "8c", 0.25, 0.25, 0.25], ["In", "4b", 0.5, 0.5, 0.5]], "relaxed_in": "r²SCAN", "starting_structure": "a calculated one from the Materials Project"}, "values": {"electron_phonon_coupling_lambda": 0.33, "lambda_by_the_element_that_moves": {"Sc": 0.04, "Ni": 0.2, "In": 0.08}, "three_lowest_branches_share_of_lambda_percent": 49, "most_strongly_coupled_share_of_the_zone_that_gives_half_of_lambda_percent": 37, "superconducting_temperature_K": 0.0, "superconducting_temperature_at_other_mu_star_K": {"0.10": 0.15, "0.16": 0}, "superconducting_temperature_anisotropic_K": 0.0, "sommerfeld_coefficient_with_phonon_enhancement_mJ_per_K2_per_mol_of_formula_units": 7.3, "states_of_both_spins_at_fermi_level_per_eV_per_atom": 0.58, "plasma_energy_eV": 5.4, "root_mean_square_fermi_speed_1e6_m_per_s": 0.53, "coupling_weighted_logarithmic_mean_phonon_energy_meV": 13, "coupling_weighted_root_mean_square_phonon_energy_meV": 16, "lambda_times_mean_square_phonon_energy_meV2": 83, "phonon_energy_below_which_half_of_lambda_lies_meV": 14, "highest_phonon_energy_meV": 31}, "ground_state": {"method": "r²SCAN", "program": "dft", "energy_above_hull_meV_per_atom": 7, "magnetic_order": "none"}, "notes_on_the_results": {"notes": ["With an eighth of the points on the mesh for the Fermi surface, λ comes out 2% lower. The full mesh's density of states is within 3% of the converged one. The phonons' own mesh wasn't refined. The phonons were calculated directly at none of the wavevectors that would double the primitive cell, so an instability there could be missed."]}, "run_times": {"this_property": ["r²SCAN single point (4 atoms, 6×6×6 k-mesh): 6 s on 4 vCPUs (AMD EPYC).", "r²SCAN relaxation, 2 runs (4 atoms, 4 steps): 7 s (9×9×9 k-mesh) and 11 s (15×15×15 k-mesh) on 4 vCPUs (AMD EPYC).", "r²SCAN DFPT electron–phonon coupling with its ground state, Boltzmann resistivity and Eliashberg equations (4 atoms, 9×9×9 k-mesh, 3×3×3 q-mesh, 22×22×22 fine k- and q-mesh): 7.7 min on 16 vCPUs (Intel Xeon).", "Together these used 2.1 vCPU-hours."]}}